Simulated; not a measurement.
{"formula": "CoMnAlO4", "space_group": "P4_122", "property": "relaxed structure and formation energy", "method": {"name": "r²SCAN+U (U = 2.3 eV on Co and 1.7 eV on Mn)", "program": "dft", "known_error": "On oxides and halides with a U in our tests, it missed measured formation enthalpies by 0.03 eV per atom and volumes by 1% on average. Its competing phases and elements may have used any of our builds. Put on one zero, their energies agreed within 0.13 meV per atom in nine of ten, but about one magnetic run in fifty ended in another state."}, "notes": ["A learned potential took the relaxation's first steps, and DFT finished it. No distortion of lower symmetry was looked for, except any that an order of spins or orbitals brings, so the crystal may be unstable against one.", "The hull is built from a list of measured and predicted phases of these elements, in the same method. Most of those were relaxed by a learned potential and then loosely by DFT, which in a few left the potential's cell as it was.", "The energies of the metals with a U, and of O₂, F₂ and Cl₂, each have a shift that is fitted to measured formation enthalpies.", "A label such as O1 counts that element's sites, in the structure's order.", "The formation energy is relative to Co's fitted energy, Mn's fitted energy, fcc Al and O₂'s fitted energy.", "Our list of phases has no other structure of this formula, so none was compared.", "Its gap is called direct or indirect in the zone of the magnetic cell, which is twice as large as the crystal's primitive cell and folds its bands.", "In our tests on oxides, the gap in r²SCAN with a U missed measured ones by 0.5 eV on average, and was about as often too wide as too narrow.", "r²SCAN+U can choose the wrong magnetic order, or give one to a crystal that really has none."], "caution": "Some of these results are doubtful; see the notes after them.", "values": {"formation_energy_eV_per_atom": -2.254, "energy_above_hull_meV_per_atom": 83, "band_gap_eV": 1.55, "gap_is_direct": false, "least_direct_gap_eV": 1.59, "density_g_per_cm3": 4.79, "volume_Å3_per_atom": 10.14, "magnetic_order": "antiferromagnetic", "kind_of_order_is_decided_in_this_method": true, "net_moment_μB_per_formula_unit": 0.0, "dimensions_of_bonding": 3, "is_polar": false, "nearest_neighbours_Å": {"Al–O": 1.79, "Mn–O": 1.94, "Co–O": 2.04}, "neighbours": {"Co": "6 O (4 at 2.04 and 2 at 2.24 Å) [CoO₆ octahedron, angles 86 to 94°]", "Mn": "6 O (2 at 1.94, 2 at 1.96 and 2 at 2.21 Å) [MnO₆ octahedron, uneven bonds]", "Al": "4 O (2 at 1.79 and 2 at 1.80 Å) [AlO₄ tetrahedron]", "O1": "1 Al at 1.80 Å, 1 Mn at 1.94 Å and 2 Co at 2.04 and 2.24 Å", "O2": "1 Al at 1.79 Å, 2 Mn at 1.96 and 2.21 Å and 1 Co at 2.04 Å"}, "shortest_distances_of_other_pairs_Å": {"Co–Mn": 2.86, "Co–Co": 2.93, "Mn–Mn": 3.01, "Mn–Al": 3.35, "Co–Al": 3.39, "Al–Al": 3.51}, "lowest_mixture_of_other_formulas": [{"formula": "CoAl2O4", "space_group": "Fd-3m", "share_of_atoms": 0.5, "formation_energy_eV_per_atom": -2.834, "structure_is_from": "the Materials Project"}, {"formula": "CoMn2O4", "space_group": "I4_1/amd", "share_of_atoms": 0.5, "formation_energy_eV_per_atom": -1.839, "structure_is_from": "the Materials Project"}], "energy_above_that_mixture_meV_per_atom": 83}, "structure": {"cell": {"a": 5.72, "c": 8.679}, "sites": [["Co", "4a", 0, 0.2435, 0], ["Mn", "4b", 0.5, 0.2416, 0], ["Al", "4c", 0.2589, 0.2589, 0.375], ["O", "8d", 0.0003, 0.2617, 0.7425], ["O", "8d", 0.2618, 0.4867, 0.0047]], "relaxed_in": "r²SCAN+U (U = 2.3 eV on Co and 1.7 eV on Mn)", "before_relaxation": {"source": "a calculated one from the Open Quantum Materials Database", "space_group": "P4_122", "cell": {"a": 5.764, "c": 8.449}, "sites": [["Co", "4a", 0, 0.2427, 0], ["Mn", "4b", 0.5, 0.2408, 0], ["Al", "4c", 0.2587, 0.2587, 0.375], ["O", "8d", 0.001, 0.2595, 0.7426], ["O", "8d", 0.2597, 0.4848, 0.006]]}}, "notes_on_the_results": {"notes": ["Through its 6 O, Co shares edges with 2 Co and 4 Mn, and corners with 6 Al. Through its 6 O, Mn shares edges with 4 Co and 2 Mn, and corners with 6 Al. Through its 4 O, Al shares corners with 6 Co and 6 Mn.", "In rougher runs, whose k-points may differ, another magnetic order lies only 1.5 meV per Co or Mn atom above the one that is given, and has a gap in r²SCAN+U that is about 0.4 eV narrower.", "Occupations of the d shells' natural orbitals, out of 1 for each spin, with U = 2.3 eV on Co and 1.7 eV on Mn: Co, majority 1.00 × 3, 0.99 × 2 and minority 0.99 × 2, 0.15, 0.10, 0.05; Mn, majority 1.00 × 3, 0.99, 0.44 and minority 0.25, 0.15, 0.08, 0.07, 0.06.", "The electrons with a U may settle in several states, and this is the lowest that a search found in this cell."]}, "run_times": {"relaxation_and_ground_state": ["The learned potential PET-OMat, first guess at the structure, which DFT may not use (28 atoms): 11 s on 4 vCPUs (AMD EPYC).", "r²SCAN+U single point, 10 runs (28 atoms, spin-polarised): from 29 s (32 k-points, light settings) to 74 s (36 k-points, light settings) on 4 vCPUs (Intel Xeon), summing to 8.1 min.", "r²SCAN+U single point, 36 runs (spin-polarised): from 10 s (28 atoms, 36 k-points, light settings) to 1.7 min (56 atoms, 96 k-points) on 16 vCPUs, summing to 15 min.", "r²SCAN+U search for the lowest filling of the orbitals, 2 runs (spin-polarised, light settings): 87 s (56 atoms, 4 k-points) and 3.5 min (28 atoms, 8 k-points) on 4 vCPUs (Intel Xeon).", "r²SCAN+U relaxation, 2 runs (spin-polarised): 27 s (28 atoms, 36 k-points, 6 steps) and 82 s (56 atoms, 3×3×3 k-mesh, 5 steps) on 16 vCPUs (Intel Xeon).", "r²SCAN+U single point with band energies, 2 runs (56 atoms, 96 k-points, spin-polarised): 59 s (bands at 8 k-points) and 4.3 min (bands at 42 k-points) on 16 vCPUs (Intel Xeon).", "Together these used 6.8 vCPU-hours."]}}